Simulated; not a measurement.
{"property": "capture of carriers at a defect's level", "host": "wurtzite AlN", "formula": "AlN", "space_group": "P6_3mc", "defect": "Ge on a site of Al next to Hf on a site of Al", "symbol": "Ge_Al–Hf_Al", "level": "(+1/0)", "method": "Every value is calculated by DFT, and not measured, in our plane-wave PAW DFT code. Each is under its method's name: the screened hybrid HSE06; DD-r²SCAN, which is r²SCAN with a share of 1/ε∞ = 0.236 of unscreened exact exchange; the middle-range hybrid HISS; or plain r²SCAN, whose gap is too narrow. The cell has 160 sites, on r²SCAN's lattice, with one mean-value k-point and smooth cutoffs centred on 480 eV (HSE06 and HISS) and 510 eV (DD-r²SCAN and r²SCAN). Each charge's start came from a search of many sites, shapes and spins in r²SCAN and HSE06, on an earlier build. HSE06 relaxed those starts. To find two states that a downhill path joins, one charge's structure is then given the other charge and relaxed. Each method relaxed both states at those spins, and followed each along the line through the minima, with closed shells kept unpolarised. Lower electronic states were searched for at both minima's structures, and not at the other points. The points take a looser SCF tolerance than the default, which moved a test's energy by under 0.2 meV. Where the carrier leaves its orbital on the defect, the difference of the two curves is extended as a straight line. Levels have Kumagai and Oba's correction (Phys. Rev. B 89, 195205), and count from that method's own band edges. The ions beyond the cell are added, as a second vibration that a point charge displaces, to the relaxation energies, Huang–Rhys factors, light, barriers and cross-sections. Cross-sections follow Alkauskas, Yan and Van de Walle (Phys. Rev. B 90, 075202), on each method's anharmonic curves. All take HSE06's electron–phonon coupling with the bands within 26 meV of the edge, uncorrected for the cell's charge, and a point charge's Sommerfeld factor at HSE06's harmonic mean mass. That analysis is by our own code. There is no spin–orbit coupling, dispersion term, vibrational entropy or narrowing of the gap by vibrations.", "lab_check": {"result": "This kind missed most of the marks that were set before it was compared with measurements. Only its levels passed. The figures are HSE06's, mostly for Si, Ge and GaN, and no gate oxide or silicon nitride was checked.", "levels": "Passed in HSE06 and DD-r²SCAN, and missed in the other two. 55 of 57 were found, and missed by 0.13 eV on average (10% of the gap), and by up to 0.67. DD-r²SCAN's missed by 0.13, HISS's by 0.18 and r²SCAN's by 0.28. Differences within a host missed by 0.14 eV, which is 90% of their mean size, though those over 0.2 eV had the right sign in 93% of pairs. The only three in oxides (Ga₂O₃ and ZnO) were all about 0.4 eV too shallow (34 to 71% of their depth). HSE06's gaps of GaN and AlN are 8% too narrow, and the other hybrids' 5 to 16% too wide. Oxides' gaps may be further off.", "relaxation_energies": "Missed. 20 were too large by 0.17 eV on average (53% of the measured mean), as an offset and not a factor, and the other hybrids' were larger still. In GaN about 0.07 eV of that comes from how the measured ones are defined. Changes within a host were good to 28%, and those over 0.1 eV had the right sign in 96% of pairs. Ten phonon energies were 37% too low, largely as they leave out the ions beyond the cell.", "light": "Missed. All 16 energies were too low, by 0.45 eV on average (17%; DD-r²SCAN's missed by 12% and HISS's by 11%) and by up to 1.3 in ZnO, though changes over 0.2 eV within a host all had the right sign. Ten widths in GaN were within 11% on average, but their order was unreliable.", "cross_sections": "Missed badly. 30 of 44 got a value. The 16 that release under three times their relaxation energy were off by a median factor of 10, and by up to 10⁵. The other 14 were off by a median factor of about 6,000, and by up to 10¹⁰ or more, nearly all too low, as were all 7 at attractive centres.", "barriers": "Missed. The cross-sections' own had a value for only 11, which missed by 0.02 eV on average, or as much as their size. Of the 16 classical barriers on the curves, 8 were under 0.1 eV, and the rest were 0.12 to 2.3 eV. So a high barrier or a small cross-section here doesn't show that the real capture is slow."}, "known_error": "A random sample, of 69 levels of 25 defects, was repeated in HSE06 in a cell about twice as large, at one k-point. In gaps over 2 eV the levels moved by 0.3% of the gap on average, the relaxation energies by 1.5% of their mean and the barriers by 5% of theirs. In narrower gaps those were 1.3%, 7% and 27%, the last mostly in a few cases. Cross-sections typically moved under twofold, but at worst by over 10⁵ (in Ge). By the later, fuller set of those repeats, about one in nine distances between the minima, and one in seven Huang–Rhys factors, moved by 10% or more. Searching 26 crossings in all coordinates changed their barriers by about 20% of their mean, and lowered 5 by over 0.1 eV. In a small cell, VASP's HSE06 repeated 172 sums of the two relaxation energies to 0.3% of their mean in the wider gaps, and to 0.5% in the narrower. In one more it ended in another electronic state, and was 55% higher. A barrier that rests on an extended curve is rough. Searching 61 defects again, with three times the random moves, found a lower state at 7 of their 183 stable charges (4%).", "definitions": "Q is the mass-weighted distance along the straight line from the higher charge's minimum (x = 0) to the lower's (x = 1). A charge's relaxation energy is its energy at the other's structure above its own minimum. Its phonon energy is from the cell's curvature along Q about that minimum, and its Huang–Rhys factor counts the phonons in its relaxation. A barrier on the curves is the least classical energy at which the two states meet, with the carrier at its band's edge. Tunnelling or a crossing off the line can make a real activation energy far lower, and a repulsive centre's field adds to it. Marcus's is (released − λ)²/4λ, for the mean relaxation energy λ, where the two are within twofold. A capture is inverted if it releases more than the final charge's relaxation energy. Light's energies are vertical ones, between the level and that band's edge. They're given where they lie in the gap and both charges keep the carrier on the defect, and don't show that it glows. A width is at half height, for a Gaussian. It takes one vibration along the line for all those in the cell, and so is narrower than they would give wherever soft and stiff ones both take part. A cross-section is for direct capture by many phonons alone, into one final structure, and is the coefficient over √(3kT/m), with the density-of-states mass. It leaves out capture through excited or hydrogen-like states, other vibrations, Auger capture and light, so a real one can be far larger. The carrier is taken to be in its band, though many oxides trap holes by themselves. A host's atom between the sites, with an empty site beside it, has sometimes just swung aside by about 1 Å, with its bonds whole. A small v is a vacancy.", "notes_with_values_in_HSE06_unless_they_name_another_method": ["Some of these results are doubtful; see the notes after them."], "band_gap_eV": {"HSE06": 5.59, "DD-r²SCAN": 6.65, "HISS": 6.62, "r²SCAN": 4.91}, "level_above_valence_band_eV": {"HSE06": 3.86, "DD-r²SCAN": 4.46, "HISS": 4.4, "r²SCAN": 3.3}, "distance_between_the_minima_u½Å": {"HSE06": 3.13, "DD-r²SCAN": 3.24, "HISS": 3.42, "r²SCAN": 2.96}, "longest_move_of_an_atom_Å": {"HSE06": 0.5, "DD-r²SCAN": 0.52, "HISS": 0.57, "r²SCAN": 0.47}, "part_of_each_relaxation_energy_from_ions_beyond_the_cell_eV": 0.2, "states": [{"charge": 1, "net_spin_μB": 1, "structure_in_HSE06": "One Ge lies on a 4-fold site of Al, with 4 N at 1.91 to 1.94 Å. One Hf lies on a 4-fold site of Al, with 4 N at 2.03 to 2.08 Å. Those two atoms are 2.89 Å apart.", "relaxation_energy_eV": {"HSE06": 1.44, "DD-r²SCAN": 1.52, "HISS": 1.61, "r²SCAN": 1.35}, "phonon_energy_meV": {"HSE06": 42, "DD-r²SCAN": 43, "HISS": 44, "r²SCAN": 41}, "Huang_Rhys_factor": {"HSE06": 31.0, "DD-r²SCAN": 33.0, "HISS": 34.0, "r²SCAN": 30.0}}, {"charge": 0, "net_spin_μB": 0, "structure_in_HSE06": "One Ge lies on a 4-fold site of Al, with 4 N at 1.97 to 2.48 Å. One Hf lies on a 4-fold site of Al, with 4 N at 1.95 to 2.12 Å. Those two atoms are 2.76 Å apart.", "relaxation_energy_eV": {"HSE06": 1.39, "DD-r²SCAN": 1.48, "HISS": 1.6, "r²SCAN": 1.32}, "phonon_energy_meV": {"HSE06": 34, "DD-r²SCAN": 35, "HISS": 35, "r²SCAN": 35}, "Huang_Rhys_factor": {"HSE06": 36.0, "DD-r²SCAN": 39.0, "HISS": 42.0, "r²SCAN": 34.0}}], "electron_capture": {"reaction": "Ge_Al–Hf_Al(+1) + e⁻ → Ge_Al–Hf_Al(0)", "centre": "attractive", "energy_released_eV": {"HSE06": 1.74, "DD-r²SCAN": 2.19, "HISS": 2.21, "r²SCAN": 1.61}, "barrier_rests_on_an_extended_curve_in": "HSE06", "barrier_on_the_curves_eV": {"HSE06": 0.04, "r²SCAN": 0.03}, "Marcus's_barrier_eV": {"HSE06": 0.02, "DD-r²SCAN": 0.08, "HISS": 0.06, "r²SCAN": 0.01}, "emitted_light_eV": {"HSE06": 0.35, "DD-r²SCAN": 0.71, "HISS": 0.62, "r²SCAN": 0.29}, "its_width_at_0_K_eV": {"DD-r²SCAN": 0.5, "HISS": 0.49}, "absorbed_light_that_frees_the_carrier_eV": {"HSE06": 3.17, "DD-r²SCAN": 3.71, "HISS": 3.82, "r²SCAN": 2.96}, "direct_multiphonon_cross_section_at_300_K_cm²": {"HSE06": 6.1e-14, "DD-r²SCAN": 3.1e-15, "HISS": 7.4e-15, "r²SCAN": 7.5e-14}, "its_range_among_the_hybrids_in_decades": 1.3, "in_HSE06": {"coupling_eV_per_u½Å": 0.036, "coupling_taken_at": "Ge_Al–Hf_Al(0)", "Sommerfeld_factor_at_300_K": 11.0, "coefficient_at_300_K_cm³_per_s": 1.3e-06, "cross_section_cm²": {"150 K": 1.1e-13, "450 K": 4.5e-14}, "its_activation_energy_near_300_K_eV": -0.02}}, "hole_capture": {"reaction": "Ge_Al–Hf_Al(0) + h⁺ → Ge_Al–Hf_Al(+1)", "centre": "neutral", "energy_released_eV": {"HSE06": 3.86, "DD-r²SCAN": 4.46, "HISS": 4.4, "r²SCAN": 3.3}, "barrier_on_the_curves_eV": {"DD-r²SCAN": "not found, as too few points count", "HISS": "not found, as too few points count"}, "Marcus's_barrier_eV": {"HSE06": 1.06, "DD-r²SCAN": 1.46, "HISS": 1.23, "r²SCAN": 0.72}, "emitted_light_eV": {"HSE06": 2.42, "DD-r²SCAN": 2.94, "HISS": 2.8, "r²SCAN": 1.95}, "its_width_at_0_K_eV": {"HSE06": 0.54, "DD-r²SCAN": 0.55, "HISS": 0.55, "r²SCAN": 0.54}, "absorbed_light_that_frees_the_carrier_eV": {"HSE06": 5.24, "DD-r²SCAN": 5.93, "HISS": 6.0, "r²SCAN": 4.62}, "direct_multiphonon_cross_section_at_300_K_cm²": {"HSE06": "under 1e-24", "r²SCAN": 1e-23}, "in_HSE06": {"coupling_eV_per_u½Å": 0.01, "coupling_taken_at": "Ge_Al–Hf_Al(+1)", "Sommerfeld_factor_at_300_K": 1.0}}, "agreement_between_methods": {"the_level_lies": {"in the gap's upper half": "HSE06, DD-r²SCAN, HISS and r²SCAN"}, "the_lower_barrier_on_the_curves_is": {"the electron's": "HSE06 and r²SCAN"}, "the_electron's_capture_is": {"inverted": "HSE06, DD-r²SCAN, HISS and r²SCAN"}, "the_hole's_capture_is": {"inverted": "HSE06, DD-r²SCAN, HISS and r²SCAN"}, "range_of_λ_among_the_hybrids_as_percent_of_its_mean": 13}, "atoms_in_HSE06": {"orbital_that_takes_the_carrier": "By Löwdin's projections at x = 0.4 and one k-point, which can make like atoms differ, it has 27% on Ge1 (mostly p), 15% on Hf1 (mostly d), 14% on N3 (mostly p), 10% on N1 (mostly p) and 8% on N2 (mostly p), and 2% on the half of the atoms that is furthest from the defect.", "bonds_and_near_distances_that_change_most_Å_from_+1_to_0": ["N3–Ge1 1.934 → 2.479", "Ge1–Hf1 2.90 → 2.76", "N3–Hf1 2.055 → 1.945", "Al1–N3 1.881 → 1.783", "Al2–N3 1.865 → 1.784", "N4–Ge1 1.945 → 2.009", "N2–Ge1 1.917 → 1.974"], "columns": "atom | place at x = 0, in Å from the defect's middle | move to x = 1, in Å | moments at x = 0 and 1, in μB | Bader charges likewise", "nearest_atoms": ["Ge1 | 0.70 -1.27 0.06 | -0.12 0.02 0.09 | 0.20 0.00 | 1.72 1.12", "Hf1 | -0.70 1.27 -0.06 | 0.09 -0.03 -0.02 | 0.21 0.00 | 2.28 2.31", "N1 | -0.75 -2.30 -0.64 | -0.07 -0.08 0.01 | 0.09 0.00 | -2.23 -2.27", "N2 | 0.85 -1.35 1.97 | -0.02 -0.08 0.13 | 0.07 0.00 | -2.23 -2.28", "N3 | 1.06 0.45 -0.75 | 0.04 0.46 -0.21 | 0.10 0.00 | -2.07 -2.10", "N4 | 2.30 -2.19 -0.55 | -0.05 0.04 0.02 | 0.00 0.00 | -2.23 -2.24", "N5 | -2.43 0.40 -0.67 | 0.03 -0.03 -0.01 | 0.02 0.00 | -2.30 -2.32", "N6 | -0.72 1.38 2.00 | 0.02 -0.02 0.01 | 0.02 0.00 | -2.30 -2.32", "N7 | -0.73 3.27 -0.61 | -0.01 0.02 0.01 | 0.02 0.00 | -2.31 -2.33", "Al1 | 0.89 0.46 -2.62 | 0.01 0.08 -0.07 | 0.01 0.00 | 2.49 2.49", "Al2 | 2.49 1.40 0.00 | 0.02 0.08 -0.02 | 0.01 0.00 | 2.48 2.48"]}, "curves_in_HSE06": {"columns": "x | Q in u½Å | the cell's energy in eV above its own minimum, of Ge_Al–Hf_Al(+1) | of Ge_Al–Hf_Al(0). Brackets mark a point that the curve leaves out, as one charge's electrons are changing their state there or before it, and a dash one that wasn't obtained.", "points": ["-0.78 | -2.45 | 2.669 | –", "-0.63 | -1.97 | 1.461 | (3.362)", "-0.46 | -1.45 | 0.654 | (2.498)", "-0.30 | -0.94 | 0.232 | (1.933)", "0.00 | 0.00 | 0.000 | 1.189", "0.20 | 0.63 | 0.067 | 0.799", "0.40 | 1.25 | 0.238 | 0.469", "0.60 | 1.88 | 0.494 | 0.215", "0.80 | 2.50 | 0.828 | 0.055", "1.00 | 3.13 | 1.237 | 0.000", "1.32 | 4.13 | 2.035 | 0.142", "1.66 | 5.19 | 3.056 | 0.594", "2.02 | 6.32 | 4.313 | 1.393", "2.41 | 7.52 | (5.850) | 2.601"]}, "host_crystal": {"primitive_cell_Å": ["3.1071 0.0000 0.0000", "-1.5536 2.6908 0.0000", "0.0000 0.0000 4.9789"], "supercell_matrix": [[-4, 0, 0], [1, -2, 2], [2, 5, 0]], "nearest_image_Å": 12.4, "means_over_directions_in_r²SCAN": {"optical_permittivity": 4.24, "static_permittivity": 8.23, "mean_longitudinal_optical_phonon_meV": 113}, "masses_of_one_band_and_valley_in_HSE06": {"electron": {"density_of_states": 0.3, "harmonic_mean": 0.3}, "hole": {"density_of_states": 1.6, "harmonic_mean": 0.64}}}, "notes_on_the_results": {"notes_with_values_in_HSE06_unless_they_name_another_method": ["Ge_Al–Hf_Al(+1) is never the lowest charge (a negative U), by at least 0.26 eV: +2 and 0 are equal at 3.91 eV from the valence band's edge.", "This Ge_Al–Hf_Al(0) lies 0.20 eV above the lowest that was found at that charge, and so is metastable. The level between the two charges' lowest states is at 3.66 eV from the valence band's edge."]}, "run_times": ["HSE06 relaxation and search for lower electronic states in our DFT code, 4 runs (160 atoms): 18 to 39 s each on one H100.", "HSE06 in our DFT code: both charges' relaxations, the points of both curves, and the searches for lower electronic states (160 atoms): 189 s on one H100.", "HSE06 relaxation of the perfect supercell, and band edges in the primitive cell, in our DFT code (160 atoms): 16 s on one H200.", "HSE06 electron–phonon couplings with the band edges in our DFT code (160 atoms): 89 s on one H100.", "DD-r²SCAN in our DFT code: both charges' relaxations, the points of both curves, and the searches for lower electronic states (160 atoms): 185 s on one H100.", "DD-r²SCAN relaxation of the perfect supercell, and band edges in the primitive cell, in our DFT code (160 atoms): 17 s on one H200.", "HISS in our DFT code: both charges' relaxations, the points of both curves, and the searches for lower electronic states (160 atoms): 202 s on one H100.", "HISS relaxation of the perfect supercell, and band edges in the primitive cell, in our DFT code (160 atoms): 34 s on one H200.", "r²SCAN in our DFT code: both charges' relaxations, the points of both curves, and the searches for lower electronic states (160 atoms): 447 s on 32 vCPUs (Intel Xeon 6975P-C).", "r²SCAN relaxation of the perfect supercell, and band edges in the primitive cell, in our DFT code (160 atoms): 12 s on one H200."]}